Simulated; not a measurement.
{"formula": "Ca3N2", "space_group": "Pbcn", "property": "electric field gradients and quadrupole couplings", "method": {"name": "r²SCAN", "program": "dft", "known_error": "In our tests on 74 crystals, 83 quadrupole couplings of various elements lay typically 10% from the measured ones, and within 25% four times in five, though small ones can be far off."}, "notes": ["The gradients are for atoms at rest. Vzz is the tensor's principal value of largest size. A coupling is the size of eQVzz/h, for the isotope's tabulated quadrupole moment Q (Stone, IAEA, INDC(NDS)-0833, 2021). A site's number counts its element's sites in the structure's order.", "The remaining notes are on the crystal's structure and ground state.", "The gap in r²SCAN is typically 20 to 30% too narrow, by our tests."], "caution": "The crystal's structure or ground state is in some doubt; see the notes after the results.", "values": {"sites": {"Ca1": {"Vzz_1e21_V_per_m2": 6.0, "asymmetry": 0.3, "isotope": "43Ca", "quadrupole_coupling_size_MHz": 5.92, "highest_NQR_line_MHz": 1.26}, "Ca2": {"Vzz_1e21_V_per_m2": 5.77, "asymmetry": 0.13, "isotope": "43Ca", "quadrupole_coupling_size_MHz": 5.69, "highest_NQR_line_MHz": 1.22}, "N": {"Vzz_1e21_V_per_m2": 1.75, "asymmetry": 0.18, "Vzz_axis": "at 58° to its shortest bond (to Ca)", "isotope": "14N", "quadrupole_coupling_size_MHz": 0.865, "highest_NQR_line_MHz": 0.687}}}, "structure": {"cell": {"a": 8.899, "b": 6.178, "c": 6.322}, "sites": [["Ca", "4c", 0, 0.0442, 0.25], ["Ca", "8d", 0.1526, 0.3934, 0.6052], ["N", "8d", 0.1121, 0.2473, 0.9687]], "relaxed_in": "r²SCAN", "starting_structure": "a calculated one from the Alexandria database"}, "ground_state": {"method": "r²SCAN", "program": "dft", "energy_above_hull_meV_per_atom": 32, "magnetic_order": "none"}, "notes_on_the_results": {"notes": ["By Löwdin's projections, N's p orbital along the axis of Vzz holds 1.41 electrons, and the two across it 1.46 each on average. These counts move charge from anions to cations, so they compare only between sites with like neighbours, and to about 0.03 electron. In our tests an imbalance of under 0.2 electron followed the gradient poorly.", "The remaining notes are on the crystal's structure and ground state.", "The crystal lies 32 meV per atom above another structure of this formula, one from the Materials Project in space group Ia-3."]}, "run_times": {"this_property": ["r²SCAN single point with electric field gradients (20 atoms, 120 k-points): 17 s on 4 vCPUs (AMD EPYC).", "r²SCAN single point (20 atoms, 120 k-points): 28 s on 4 vCPUs (AMD EPYC).", "Together these used 3.0 vCPU-minutes."]}}